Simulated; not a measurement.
{"formula": "Ba2PdUO6", "space_group": "C2/m", "property": "orbital make-up of the electronic states", "method": {"name": "r²SCAN, with Löwdin's projections of the states", "program": "our DFT code", "known_error": "In our tests on 61 crystals, our DFT code and VASP agreed within 0.05 eV on a centre and 1 point on a share nine times in ten, but another choice of orbitals often changes a share by 10 to 60% of itself, and typically moves a centre by 0.1 eV, or by 0.3 for an early metal's d and 0.7 for a metal's p."}, "notes": ["Our DFT code projects the states on free atoms' orbitals, made orthogonal by Löwdin's method, and our own script averages over energy, so counts and shares are approximate.", "A shell's centre is the mean energy of the middle 80% of its filled states, over all its element's atoms, and its marks are the means around their 10% and 90% points. Its count includes its share of the bonds, so a formally empty shell has one too.", "What a shell has below the lowest energy that is counted, as in the 2s bands of N, O and F, is left out, so its count can be short.", "Energies are from the valence-band top, and states are counted down to −12 eV, or −17 for Ba 5p. A shell may have gaps between its marks, so its centre is a mean and needn't be a level. Weight in a distant band can pull a mark far out, and the centre too.", "In reality the 5f states of U are much changed by spin–orbit coupling and by correlation, which are left out, so their figures are only a rough guide.", "The shares of the highest filled and the lowest empty state are means over any states that are degenerate with them. Those within 0.3 eV can differ, since a flatter band nearby can outweigh that state.", "The rest of the states lies in shells that aren't named, such as most elements' outer s, or in no orbital, as between the atoms. Most metals' empty p shells aren't projected on, so their neighbours' counts and shares take in part of that weight.", "The empty d shell of Ba is projected on for the shares, and not for the counts.", "The d shells of Ba and U are wide enough to take in part of the neighbours' states, so their weight in the filled states can be too high.", "These states are calculated without spin–orbit coupling, which would split Ba 5p.", "The remaining notes are on the crystal's structure and ground state.", "Where empty 5f levels set the gap, that in r²SCAN can be far narrower than a hybrid functional's, and we haven't tested it against measurement.", "With spin–orbit coupling a gap in r²SCAN is usually too narrow, so it needn't be nearer the real one than the gap without."], "values": {"filled_shells": {"Ba 5p": {"electrons_per_atom": 5.9, "centre_eV": -11.73, "lower_mark_eV": -12.0, "upper_mark_eV": -10.8}, "Pd 4d": {"electrons_per_atom": 8.5, "centre_eV": -1.77, "lower_mark_eV": -4.8, "upper_mark_eV": -0.3}, "U 6d": {"electrons_per_atom": 1.8, "centre_eV": -4.1, "lower_mark_eV": -6.5, "upper_mark_eV": -2.4}, "U 5f": {"electrons_per_atom": 2.5, "centre_eV": -2.69, "lower_mark_eV": -4.0, "upper_mark_eV": -0.7}, "O 2p": {"electrons_per_atom": 4.8, "centre_eV": -3.04, "lower_mark_eV": -4.8, "upper_mark_eV": -1.1}}, "shares_within_0.3_eV_of_the_valence_band_top_percent": {"Pd 4d": 51, "O 2p": 39, "U 5f": 4, "Ba 5d": 2, "the rest": 5}, "shares_within_0.3_eV_of_the_conduction_band_bottom_percent": {"U 5f": 90, "Pd 4d": 5, "O 2p": 3, "Ba 5d": 1, "the rest": 1}, "shares_of_the_highest_filled_state_percent": {"O 2p": 48, "Pd 4d": 42, "U 5f": 4, "Ba 5d": 1, "the rest": 5}, "shares_of_the_lowest_empty_state_percent": {"U 5f": 98, "Ba 5d": 1}}, "structure": {"cell": {"a": 11.361, "b": 5.724, "c": 5.703, "beta": 119.07}, "sites": [["Ba", "4i", 0.2472, 0, 0.7254], ["Pd", "2a", 0, 0, 0], ["U", "2d", 0, 0.5, 0.5], ["O", "4i", 0.3046, 0, 0.2314], ["O", "8j", 0.0479, 0.2431, 0.29]], "relaxed_in": "r²SCAN", "starting_structure": "a calculated one from the Alexandria database"}, "ground_state": {"method": "r²SCAN", "program": "our DFT code", "energy_above_hull_meV_per_atom": 34, "magnetic_order": "none"}, "notes_on_the_results": {"notes": ["The highest energy at which Ba 5p holds most of the states is −11.39 eV, and the next band begins 5.55 eV above that."]}, "run_times": {"this_property": ["Our DFT code, r²SCAN single point with density of states, 2 runs (10 atoms, 5×5×5 k-mesh, 11×11×11 k-mesh for the density of states): 31 to 38 s each on 16 vCPUs (Intel Xeon).", "Of these, the runs added for the analysis of the shells (methods run: r²SCAN) used 10 vCPU-minutes.", "Of these, the runs added for the analysis of the band edges (methods run: r²SCAN) used 8.3 vCPU-minutes.", "A calculation may also rest on runs that weren't added for it."]}}